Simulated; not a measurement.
{"formula": "NbOF3", "space_group": "Cmcm", "property": "dielectric response", "method": {"name": "r²SCAN perturbation theory for the field, and r²SCAN+rVV10 finite displacements for the vibrations, at 0 K", "program": "dft", "known_error": "In our tests against measurements, in r²SCAN, electronic permittivities under 5, in transition metals' compounds, were typically 10% off (4 crystals), and static ones over 40 were from 6 to 130% too high, the largest worst (8, mostly measured at room temperature)."}, "notes": ["The indices and the reflectance, at normal incidence, hold well below the gap and above the vibrations, and the polarisability is by Clausius and Mossotti's relation. A single permittivity is a mean over directions, and the single index and the reflectance follow from the mean electronic permittivity. The principal indices are listed lowest first, and the birefringence is their spread.", "Tensors have x along a and y in the plane of a and b, and a Born tensor is that of the atom at its site's listed position, with a row for each direction of the field. An element's sites are numbered in the structure's order.", "The listed frequencies are harmonic, at Γ and transverse, with each degenerate set given once. Stability away from Γ wasn't calculated.", "The remaining notes are on the crystal's structure and ground state.", "In a wide-gap oxide of Ti, V, Nb, Ta, Mo or W, the gap in r²SCAN+rVV10 is typically 0 to 15% below the measured edge of absorption, by our tests."], "values": {"static_permittivity": 61.3, "electronic_permittivity": 3.42, "ionic_permittivity": 57.9, "refractive_index": 1.85, "principal_refractive_indices": [1.672, 1.828, 2.028], "birefringence": 0.356, "reflectance_below_the_gap": 0.089, "electronic_polarisability_Å3_per_formula_unit": 6.82, "static_permittivity_tensor": [[4.94, 0, 0], [0, 26.3, 0], [0, 0, 153]], "electronic_permittivity_tensor": [[2.8, 0, 0], [0, 3.34, 0], [0, 0, 4.11]], "born_charges_e": [{"site": "Nb", "mean": 6.76, "tensor": [[5.16, 0, 0], [0, 6.78, 0], [0, 0, 8.32]]}, {"site": "O", "mean": -2.91, "tensor": [[-0.76, 0, 0], [0, -2.83, -2.19], [0, -3.6, -5.13]]}, {"site": "F1", "mean": -1.65, "tensor": [[-0.55, 0, 0], [0, -2.5, 1.65], [0, 1.28, -1.91]]}, {"site": "F2", "mean": -1.1, "tensor": [[-1.93, -0.32, 0], [-0.47, -0.73, 0], [0, 0, -0.64]]}], "infrared_active_frequencies_cm-1": [68, 76, 119, 125, 187, 190, 298, 333, 342, 425, 429, 553, 615, 633, 950], "permittivity_that_each_adds": [45.0, 0.46, 4.51, 0.01, 1.63, 1.82, 0.28, 0.02, 0.26, 0.86, 0.8, 1.58, 0.14, 0.4, 0.13], "other_optical_frequencies_cm-1": [84, 137, 155, 205, 231, 243, 243, 302, 362, 393, 650, 656], "highest_polar_longitudinal_frequency_cm-1": 1031}, "structure": {"cell": {"a": 8.184, "b": 5.575, "c": 5.615}, "sites": [["Nb", "4c", 0, 0.2236, 0.25], ["O", "4a", 0, 0, 0], ["F", "4b", 0, 0.5, 0], ["F", "8g", 0.224, 0.2902, 0.25]], "relaxed_in": "r²SCAN+rVV10", "starting_structure": "a calculated one from the Open Quantum Materials Database"}, "ground_state": {"method": "r²SCAN+rVV10", "program": "dft", "energy_above_hull_meV_per_atom": 0, "magnetic_order": "none"}, "notes_on_the_results": {"notes": ["Light that passes straight through the layers has indices of 1.828 and 2.028, which differ by 0.201.", "For a field straight across the layers the static permittivity is 4.94. Of the 57.9 that the ions add to the mean permittivity, 45.0 comes from the vibration at 68 cm⁻¹ (kinetic energy 59% F and 40% Nb). The polar vibrations' mean frequency, weighted by what each adds and taken over inverse squares, is 75 cm⁻¹.", "The lowest optical vibration's kinetic energy is 59% F and 40% Nb, and the highest one's 87% O and 12% F.", "The structure's symmetry forbids piezoelectricity."]}, "run_times": {"this_property": ["r²SCAN+rVV10 finite-difference Γ-point phonons with their ground state (10 atoms, 72 k-points): 23 s on 16 vCPUs (AMD EPYC).", "r²SCAN DFPT permittivity and Born charges with their ground state (10 atoms, 72 k-points, further k-points of its own for the field's response): 26 s on 16 vCPUs (AMD EPYC).", "Together these used 13 vCPU-minutes."]}}